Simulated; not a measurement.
{"formula": "V3Mn", "space_group": "R-3m", "property": "magnetocrystalline anisotropy and orbital moments", "method": {"name": "r²SCAN with spin–orbit coupling, in the projected form, by second variation, summed by tetrahedra", "program": "dft", "known_error": "On 20 ferromagnetic metals in our tests, given their measured structures and orders, it had the measured easy direction for 16 and the anisotropy constant within a factor of two for 10, but another order can reverse its sign. r²SCAN has no unique form for spins that can tilt. On 60 random magnets with small cells, in the DFT code but with smearing, older PAW data and coarser k-meshes, the spin–orbit part in its multicollinear form, which we trust less, differed from the projected form's by a median of 21%, and had the other sign for 6. In the projected form, second variation came within 10% of self-consistent runs for 56 of the 58 of those that had both."}, "notes": ["The remaining notes are on the crystal's structure and ground state.", "r²SCAN can give a metal moments that are too large, or that the real one lacks, and can choose the wrong order."], "caution": "The crystal's structure or ground state is in some doubt; see the notes after the results.", "values": {"anisotropy_constant_MJ_per_m3": 0.65, "anisotropy_energy_meV_per_magnetic_atom": 0.07, "easy_axis": "c", "direction_is_clear_of_the_k_point_error": true, "orbital_moments_μB": {"spins along c": {"V2": -0.017, "Mn": 0.009}, "spins along a": {"V2": -0.013, "Mn": 0.007}}}, "structure": {"cell": {"a": 4.078, "c": 10.796}, "sites": [["V", "3a", 0, 0, 0], ["V", "6c", 0, 0, 0.25], ["Mn", "3b", 0, 0, 0.5]], "relaxed_in": "r²SCAN", "starting_structure": "a calculated one from the Open Quantum Materials Database"}, "ground_state": {"method": "r²SCAN", "program": "dft", "energy_above_hull_meV_per_atom": null, "magnetic_order": "antiferromagnetic"}, "notes_on_the_results": {"notes": ["In the calculated order, spins are opposed in all of the Mn–V2 pairs at 2.52 Å and in none at 2.70 Å. An element's sites are numbered as they come in the structure. The real crystal's pattern can be another.", "Spin–orbit coupling is added to the collinear state by second variation. In r²SCAN the spin moments within atomic spheres are V2 ±1.06, Mn ±2.27 μB. The magnetic atoms are taken to be those of V2 and Mn.", "The easy axis is c. Spins at right angles to it, along a, cost 0.070 meV per magnetic atom more, so K = 0.65 MJ/m³.", "In meV per magnetic atom, the energy along a less that along c is made of +0.048 from spin–orbit coupling in second variation with smearing, +0.000 from removing the smearing and +0.022 from the dipolar fields between the atoms (without a sample's shape). Half the change in each element's spin–orbit energy is V +0.028, Mn +0.020. That splits what two elements cause together equally between them, and would add up to the first part if second order were exact.", "Orbital moments are means over a site's atoms, projected on orthogonalised (Löwdin) atomic orbitals, in second variation, and positive where parallel to the atom's spin.", "The dipolar part is summed over the spin density of the run without spin–orbit coupling. It leaves out each atom's field on itself, taking an atom to be all the points that lie nearest to it.", "In its projected form, r²SCAN sees the spin density only along the direction that is being tested, so a tilt of the spins away from that direction has no exchange field.", "The finest k-mesh has 3,200 points. The directions' energies are summed on it by tetrahedra, which have no smearing but converge more slowly with the k-mesh. The density, the spin and orbital moments and the elements' shares have a Gaussian smearing of 0.1 eV. The PAW data and the cutoff, of 528 eV, are the defaults of the DFT code.", "The anisotropy is for 0 K, and includes the dipolar energy. We haven't tested the orbital moments against measurements. The anisotropy belongs to the distorted crystal, and can be quite different in space group Fm-3m, with which the relaxation began.", "The remaining notes are on the crystal's structure and ground state.", "The crystal's relaxation began in space group Fm-3m with 4 atoms in the primitive cell, and didn't keep that symmetry.", "Against the structure on which the magnetic orders were first compared, the lowest one's relaxation strains the crystal by up to 5.6%.", "The energy above the hull isn't given."]}, "run_times": {"this_property": ["r²SCAN single point (8 atoms, 400 k-points, spin-polarised): 22 s on 4 vCPUs (Intel Xeon).", "NumPy and SciPy, dipolar sum over the spin density: 4 s on 4 vCPUs (Intel Xeon).", "r²SCAN single point with force-theorem magnetic anisotropy, continued from the converged state (8 atoms, 400 k-points, 3,200-point k-mesh for the non-self-consistent bands, spin-polarised): 3.1 min on 4 vCPUs (Intel Xeon).", "Together these used 14 vCPU-minutes."]}}